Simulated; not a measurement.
{"material": "monolayer BiOCl on TiN(100)", "family": "contacts to monolayer semiconductors", "design": {"channel": "BiOCl", "contact": "TiN", "face": null}, "system": "monolayer BiOCl on TiN(100)", "channel": "BiOCl", "contact": "TiN", "contact_structure": "rock salt", "contact_face": "(100)", "method": "One unstrained sheet on a slab of the contact, relaxed in r²SCAN+rVV10 by our DFT code, with 0.1 eV of Gaussian smearing, from a structure that the learned potential PET-MAD had chosen and relaxed. The Fermi level and the electrostatic potential are from r²SCAN+rVV10 single points in our DFT code. The work of separation is from r²SCAN+rVV10 single points on the whole and its two parts, in our DFT code. The free sheet's HSE06 band edges, from our DFT code, with spin–orbit shifts from HSE06 runs with and without the coupling in our DFT code, are placed by the electrostatic potential at the sheet's innermost atoms. The values are the cells' weighted mean. The check against measurements used spin–orbit shifts from r²SCAN+rVV10 in VASP, and wasn't repeated with the shifts that are used here.", "check_against_measurements": {"summary": "Against published spectra of 18 monolayers on clean conductors (such as those of Bruix et al.), hole barriers were 0.20 eV off (root mean square, and 0.64 at worst), and the change from one channel to another 0.13 eV off, while three monolayer transistors' electron barriers (Xing et al. and Liu et al.) were 0.16 to 0.63 eV under the calculated ones. The change from one contact to another is much less sure: in those spectra it was 0.23 eV off, no better than predicting no change (0.20), and in devices, mostly of thicker flakes that were calculated as one sheet, it was 0.34 eV off against 0.42, a gain that rests on one laboratory's series, with only 5 of 14 large calculated changes measured at half their size or more. One more measured contact gave no result, as its relaxation didn't settle. A later comparison, with one spectrum each of MoSSe, WSSe, PtTe₂, phosphorene, arsenene and PbI₂ (such as that of Sakano et al.), was worse: their hole barriers were 0.38 eV off (0.73 for phosphorene), and a change of channel 0.41 eV, against 0.73 for predicting none. Beyond those, only the dichalcogenides of Mo and W, PtSe₂, InSe and GaSe were compared. The other properties, the metallic compounds and most of the other contacts weren't.", "properties": {"electron barrier": {"bar": "missed, with an error of 0.23 eV in a change of contact in spectra, against 0.20 for predicting no change, though it met the bar in devices and, over all the spectra, for a change of channel", "least_change_taken_as_resolved": "0.45 eV"}, "hole barrier": {"bar": "missed, with an error of 0.23 eV in a change of contact in spectra, against 0.20 for predicting no change, though it met the bar in devices and, over all the spectra, for a change of channel", "least_change_taken_as_resolved": "0.45 eV"}}, "failed": {"a barrier's change between two contacts, against spectra": "an error in a change of 0.23 eV, against a bar of 0.40 and 0.20 for predicting no change, though it beat that against devices"}}, "limits": "This is an ideal, clean and static contact to an undoped sheet, unlike a metal that is evaporated straight onto one. The free sheet's edges are moved rigidly, which leaves out the contact's screening of the gap and the mixing of their states. Barriers read from transistors can be far lower. Only pure Fe, Co and Ni have spin, and no charge density wave is looked for, though a contact's free top layer can relax into one. The sheet can shift one thin slab's work function by up to about 0.3 eV.", "caution": "Some of these results are doubtful; see the notes after them.", "definitions": "The electron barrier is the sheet's conduction edge less the Fermi level, and the hole barrier the Fermi level less its valence edge. The spacing is between the two facing planes of atoms. The work of separation parts the two without letting either relax.", "free_sheet": {"structure": "matlockite type", "lattice_A": [3.851, 3.851], "ionisation_energy_eV": 8.152, "electron_affinity_eV": 4.731}, "values": {"electron_barrier_eV": -0.703, "hole_barrier_eV": 4.125, "work_function_of_slab_underside_eV": 2.89, "vacuum_level_change_on_adding_sheet_eV": 1.201, "rigid_work_of_separation_J_per_m2": 0.542, "spacing_between_outer_planes_A": 2.897}, "cells": [{"contact_thickness": "5 planes", "contact_strains": [0.0192, 0.0192], "area_A2": 74.17, "weight": 0.5, "values": {"electron_barrier_eV": -0.699, "hole_barrier_eV": 4.121, "work_function_of_slab_underside_eV": 2.897, "vacuum_level_change_on_adding_sheet_eV": 1.197, "rigid_work_of_separation_J_per_m2": 0.547, "spacing_between_outer_planes_A": 2.882}, "largest_force_eV_per_A": 0.017, "structure_from_learned_potential": {"cell_A": [[3.851, 7.703, 0.0], [-7.703, 3.851, 0.0], [0.0, 0.0, 30.781]], "symbols": ["Bi", "Cl", "Bi", "O", "O", "Cl", "Bi", "Cl", "Bi", "O", "O", "Cl", "Bi", "Cl", "Bi", "O", "O", "Cl", "Bi", "Cl", "Bi", "O", "O", "Cl", "Bi", "Cl", "Bi", "O", "O", "Cl", "Ti", "Ti", "Ti", "Ti", "Ti", "Ti", "Ti", "Ti", "N", "N", "N", "N", "N", "N", "N", "N", "Ti", "Ti", "Ti", "Ti", "Ti", "Ti", "Ti", "Ti", "N", "N", "N", "N", "N", "N", "N", "N", "Ti", "Ti", "Ti", "Ti", "Ti", "Ti", "Ti", "Ti", "N", "N", "N", "N", "N", "N", "N", "N", "Ti", "Ti", "Ti", "Ti", "Ti", "Ti", "Ti", "Ti", "N", "N", "N", "N", "N", "N", "N", "N", "Ti", "Ti", "Ti", "Ti", "Ti", "Ti", "Ti", "Ti", "N", "N", "N", "N", "N", "N", "N", "N"], "positions_A": [[-0.235, 10.553, 22.392], [1.684, 12.489, 23.78], [1.686, 12.473, 19.879], [-0.239, 12.469, 21.119], [1.687, 10.553, 21.107], [-0.226, 10.426, 18.32], [-0.234, 14.404, 22.398], [1.688, 16.321, 23.78], [1.694, 16.326, 19.88], [-0.229, 16.34, 21.118], [1.696, 14.401, 21.116], [-0.283, 14.399, 18.465], [3.615, 6.702, 22.396], [5.552, 8.634, 23.781], [5.536, 8.63, 19.881], [3.622, 8.635, 21.114], [5.546, 6.698, 21.101], [3.689, 6.824, 18.33], [3.614, 10.551, 22.398], [5.551, 12.478, 23.781], [5.542, 12.482, 19.891], [3.612, 12.474, 21.108], [5.529, 10.559, 21.122], [3.493, 10.585, 18.296], [3.614, 14.407, 22.396], [5.54, 16.327, 23.779], [5.542, 16.328, 19.861], [3.614, 16.324, 21.11], [5.552, 14.4, 21.119], [3.706, 14.36, 18.373], [0.944, 6.742, 15.36], [1.931, 3.85, 15.336], [-2.887, 8.664, 15.332], [-1.923, 5.774, 15.335], [-0.944, 2.881, 15.387], [-0.008, -0.022, 15.373], [-4.815, 4.815, 15.338], [-3.851, 1.944, 15.376], [0.985, 1.916, 15.467], [-5.78, 2.89, 15.456], [-2.877, 3.869, 15.469], [-1.927, 0.96, 15.498], [2.879, 5.758, 15.454], [-3.843, 6.742, 15.43], [-0.976, 7.716, 15.458], [0.006, 4.816, 15.457], [-1.926, 0.963, 13.35], [2.889, 5.777, 13.35], [-5.777, 2.889, 13.35], [-0.963, 7.703, 13.35], [0.0, 4.814, 13.35], [0.963, 1.926, 13.35], [-3.852, 6.74, 13.35], [-2.889, 3.852, 13.35], [1.926, 3.852, 13.356], [-4.814, 4.814, 13.356], [-1.926, 5.777, 13.356], [-0.963, 2.889, 13.356], [0.0, 0.0, 13.356], [-2.889, 8.666, 13.356], [-3.852, 1.926, 13.356], [0.963, 6.74, 13.356], [-0.963, 2.889, 11.25], [0.0, 0.0, 11.25], [-4.814, 4.814, 11.25], [-3.852, 1.926, 11.25], [0.963, 6.74, 11.25], [1.926, 3.852, 11.25], [-2.889, 8.666, 11.25], [-1.926, 5.777, 11.25], [2.889, 5.777, 11.244], [-3.852, 6.74, 11.244], [-0.963, 7.703, 11.244], [0.0, 4.814, 11.244], [0.963, 1.926, 11.244], [-5.777, 2.889, 11.244], [-2.889, 3.852, 11.244], [-1.926, 0.963, 11.244], [0.0, 4.814, 9.15], [0.963, 1.926, 9.15], [-3.852, 6.74, 9.15], [-2.889, 3.852, 9.15], [-1.926, 0.963, 9.15], [2.889, 5.777, 9.15], [-5.777, 2.889, 9.15], [-0.963, 7.703, 9.15], [0.0, 0.0, 9.139], [-2.889, 8.666, 9.139], [-3.852, 1.926, 9.139], [0.963, 6.74, 9.139], [1.926, 3.852, 9.139], [-4.814, 4.814, 9.139], [-1.926, 5.777, 9.139], [-0.963, 2.889, 9.139], [0.963, 6.74, 7.165], [1.926, 3.852, 7.165], [-2.889, 8.666, 7.165], [-1.926, 5.777, 7.165], [-0.963, 2.889, 7.165], [0.0, 0.0, 7.165], [-4.814, 4.814, 7.165], [-3.852, 1.926, 7.165], [0.963, 1.926, 7.0], [-5.777, 2.889, 7.0], [-2.889, 3.852, 7.0], [-1.926, 0.963, 7.0], [2.889, 5.777, 7.0], [-3.852, 6.74, 7.0], [-0.963, 7.703, 7.0], [0.0, 4.814, 7.0]]}, "structure_after_dft": {"cell_A": [[3.851, 7.703, 0.0], [-7.703, 3.851, 0.0], [0.0, 0.0, 30.781]], "symbols": ["Bi", "Cl", "Bi", "O", "O", "Cl", "Bi", "Cl", "Bi", "O", "O", "Cl", "Bi", "Cl", "Bi", "O", "O", "Cl", "Bi", "Cl", "Bi", "O", "O", "Cl", "Bi", "Cl", "Bi", "O", "O", "Cl", "Ti", "Ti", "Ti", "Ti", "Ti", "Ti", "Ti", "Ti", "N", "N", "N", "N", "N", "N", "N", "N", "Ti", "Ti", "Ti", "Ti", "Ti", "Ti", "Ti", "Ti", "N", "N", "N", "N", "N", "N", "N", "N", "Ti", "Ti", "Ti", "Ti", "Ti", "Ti", "Ti", "Ti", "N", "N", "N", "N", "N", "N", "N", "N", "Ti", "Ti", "Ti", "Ti", "Ti", "Ti", "Ti", "Ti", "N", "N", "N", "N", "N", "N", "N", "N", "Ti", "Ti", "Ti", "Ti", "Ti", "Ti", "Ti", "Ti", "N", "N", "N", "N", "N", "N", "N", "N"], "positions_A": [[-0.224, 10.553, 22.294], [1.69, 12.487, 23.669], [1.696, 12.469, 19.781], [-0.228, 12.468, 21.019], [1.694, 10.554, 21.014], [-0.212, 10.438, 18.281], [-0.225, 14.405, 22.288], [1.702, 16.326, 23.666], [1.711, 16.328, 19.786], [-0.22, 16.344, 21.016], [1.708, 14.402, 21.016], [-0.262, 14.404, 18.424], [3.625, 6.703, 22.294], [5.553, 8.631, 23.667], [5.544, 8.632, 19.784], [3.629, 8.639, 21.018], [5.557, 6.701, 21.006], [3.684, 6.829, 18.29], [3.624, 10.552, 22.296], [5.56, 12.478, 23.668], [5.551, 12.488, 19.787], [3.623, 12.476, 21.007], [5.535, 10.56, 21.02], [3.51, 10.579, 18.259], [3.627, 14.407, 22.293], [5.551, 16.326, 23.672], [5.554, 16.332, 19.759], [3.627, 16.323, 21.016], [5.563, 14.404, 21.02], [3.725, 14.374, 18.315], [0.928, 6.748, 15.393], [1.937, 3.856, 15.362], [-2.882, 8.659, 15.357], [-1.928, 5.771, 15.362], [-0.932, 2.88, 15.413], [-0.012, -0.035, 15.402], [-4.82, 4.823, 15.364], [-3.849, 1.959, 15.404], [0.984, 1.92, 15.489], [-5.785, 2.888, 15.478], [-2.884, 3.871, 15.49], [-1.93, 0.959, 15.519], [2.881, 5.754, 15.474], [-3.845, 6.742, 15.442], [-0.982, 7.712, 15.476], [0.002, 4.816, 15.481], [-1.926, 0.963, 13.375], [2.889, 5.777, 13.375], [-5.777, 2.889, 13.375], [-0.963, 7.703, 13.375], [0.0, 4.814, 13.375], [0.963, 1.926, 13.375], [-3.852, 6.74, 13.375], [-2.889, 3.852, 13.375], [1.926, 3.852, 13.387], [-4.814, 4.814, 13.387], [-1.926, 5.777, 13.387], [-0.963, 2.889, 13.387], [0.0, 0.0, 13.387], [-2.889, 8.666, 13.387], [-3.852, 1.926, 13.387], [0.963, 6.74, 13.387], [-0.963, 2.889, 11.278], [0.0, 0.0, 11.278], [-4.814, 4.814, 11.278], [-3.852, 1.926, 11.278], [0.963, 6.74, 11.278], [1.926, 3.852, 11.278], [-2.889, 8.666, 11.278], [-1.926, 5.777, 11.278], [2.889, 5.777, 11.283], [-3.852, 6.74, 11.283], [-0.963, 7.703, 11.283], [0.0, 4.814, 11.283], [0.963, 1.926, 11.283], [-5.777, 2.889, 11.283], [-2.889, 3.852, 11.283], [-1.926, 0.963, 11.283], [0.0, 4.814, 9.196], [0.963, 1.926, 9.196], [-3.852, 6.74, 9.196], [-2.889, 3.852, 9.196], [-1.926, 0.963, 9.196], [2.889, 5.777, 9.196], [-5.777, 2.889, 9.196], [-0.963, 7.703, 9.196], [0.0, 0.0, 9.183], [-2.889, 8.666, 9.183], [-3.852, 1.926, 9.183], [0.963, 6.74, 9.183], [1.926, 3.852, 9.183], [-4.814, 4.814, 9.183], [-1.926, 5.777, 9.183], [-0.963, 2.889, 9.183], [0.963, 6.74, 7.206], [1.926, 3.852, 7.206], [-2.889, 8.666, 7.206], [-1.926, 5.777, 7.206], [-0.963, 2.889, 7.206], [0.0, 0.0, 7.206], [-4.814, 4.814, 7.206], [-3.852, 1.926, 7.206], [0.963, 1.926, 7.049], [-5.777, 2.889, 7.049], [-2.889, 3.852, 7.049], [-1.926, 0.963, 7.049], [2.889, 5.777, 7.049], [-3.852, 6.74, 7.049], [-0.963, 7.703, 7.049], [0.0, 4.814, 7.049]]}}, {"contact_thickness": "6 planes", "contact_strains": [0.0192, 0.0192], "area_A2": 74.17, "weight": 0.5, "values": {"electron_barrier_eV": -0.707, "hole_barrier_eV": 4.128, "work_function_of_slab_underside_eV": 2.883, "vacuum_level_change_on_adding_sheet_eV": 1.204, "rigid_work_of_separation_J_per_m2": 0.536, "spacing_between_outer_planes_A": 2.912}, "largest_force_eV_per_A": 0.009, "structure_from_learned_potential": {"cell_A": [[3.851, 7.703, 0.0], [-7.703, 3.851, 0.0], [0.0, 0.0, 32.898]], "symbols": ["Bi", "Cl", "Bi", "O", "O", "Cl", "Bi", "Cl", "Bi", "O", "O", "Cl", "Bi", "Cl", "Bi", "O", "O", "Cl", "Bi", "Cl", "Bi", "O", "O", "Cl", "Bi", "Cl", "Bi", "O", "O", "Cl", "Ti", "Ti", "Ti", "Ti", "Ti", "Ti", "Ti", "Ti", "N", "N", "N", "N", "N", "N", "N", "N", "Ti", "Ti", "Ti", "Ti", "Ti", "Ti", "Ti", "Ti", "N", "N", "N", "N", "N", "N", "N", "N", "Ti", "Ti", "Ti", "Ti", "Ti", "Ti", "Ti", "Ti", "N", "N", "N", "N", "N", "N", "N", "N", "Ti", "Ti", "Ti", "Ti", "Ti", "Ti", "Ti", "Ti", "N", "N", "N", "N", "N", "N", "N", "N", "Ti", "Ti", "Ti", "Ti", "Ti", "Ti", "Ti", "Ti", "N", "N", "N", "N", "N", "N", "N", "N", "Ti", "Ti", "Ti", "Ti", "Ti", "Ti", "Ti", "Ti", "N", "N", "N", "N", "N", "N", "N", "N"], "positions_A": [[-0.268, 10.533, 24.51], [1.651, 12.468, 25.897], [1.653, 12.453, 21.996], [-0.272, 12.449, 23.236], [1.654, 10.533, 23.224], [-0.251, 10.41, 20.435], [-0.268, 14.384, 24.514], [1.654, 16.301, 25.897], [1.661, 16.305, 21.998], [-0.263, 16.318, 23.235], [1.662, 14.381, 23.233], [-0.321, 14.375, 20.579], [3.581, 6.681, 24.513], [5.518, 8.613, 25.898], [5.503, 8.61, 21.998], [3.588, 8.615, 23.231], [5.514, 6.678, 23.22], [3.657, 6.8, 20.451], [3.581, 10.53, 24.514], [5.517, 12.458, 25.898], [5.508, 12.462, 22.007], [3.579, 12.454, 23.225], [5.496, 10.539, 23.238], [3.467, 10.568, 20.409], [3.581, 14.387, 24.513], [5.508, 16.306, 25.896], [5.508, 16.308, 21.979], [3.581, 16.305, 23.228], [5.518, 14.38, 23.236], [3.664, 14.342, 20.497], [0.945, 6.741, 17.47], [1.932, 3.85, 17.449], [-2.887, 8.664, 17.445], [-1.923, 5.775, 17.448], [-0.945, 2.881, 17.5], [-0.008, -0.021, 17.484], [-4.815, 4.816, 17.451], [-3.852, 1.945, 17.489], [0.985, 1.917, 17.582], [-5.781, 2.891, 17.569], [-2.877, 3.87, 17.585], [-1.928, 0.959, 17.611], [2.88, 5.758, 17.566], [-3.842, 6.743, 17.545], [-0.975, 7.716, 17.572], [0.006, 4.816, 17.571], [-1.926, 0.963, 15.461], [2.889, 5.777, 15.461], [-5.777, 2.889, 15.461], [-0.963, 7.703, 15.461], [0.0, 4.814, 15.461], [0.963, 1.926, 15.461], [-3.852, 6.74, 15.461], [-2.889, 3.852, 15.461], [1.926, 3.852, 15.474], [-4.814, 4.814, 15.474], [-1.926, 5.777, 15.474], [-0.963, 2.889, 15.474], [0.0, 0.0, 15.474], [-2.889, 8.666, 15.474], [-3.852, 1.926, 15.474], [0.963, 6.74, 15.474], [-0.963, 2.889, 13.385], [0.0, 0.0, 13.385], [-4.814, 4.814, 13.385], [-3.852, 1.926, 13.385], [0.963, 6.74, 13.385], [1.926, 3.852, 13.385], [-2.889, 8.666, 13.385], [-1.926, 5.777, 13.385], [2.889, 5.777, 13.337], [-3.852, 6.74, 13.337], [-0.963, 7.703, 13.337], [0.0, 4.814, 13.337], [0.963, 1.926, 13.337], [-5.777, 2.889, 13.337], [-2.889, 3.852, 13.337], [-1.926, 0.963, 13.337], [0.0, 4.814, 11.227], [0.963, 1.926, 11.227], [-3.852, 6.74, 11.227], [-2.889, 3.852, 11.227], [-1.926, 0.963, 11.227], [2.889, 5.777, 11.227], [-5.777, 2.889, 11.227], [-0.963, 7.703, 11.227], [0.0, 0.0, 11.267], [-2.889, 8.666, 11.267], [-3.852, 1.926, 11.267], [0.963, 6.74, 11.267], [1.926, 3.852, 11.267], [-4.814, 4.814, 11.267], [-1.926, 5.777, 11.267], [-0.963, 2.889, 11.267], [0.963, 6.74, 9.153], [1.926, 3.852, 9.153], [-2.889, 8.666, 9.153], [-1.926, 5.777, 9.153], [-0.963, 2.889, 9.153], [0.0, 0.0, 9.153], [-4.814, 4.814, 9.153], [-3.852, 1.926, 9.153], [0.963, 1.926, 9.135], [-5.777, 2.889, 9.135], [-2.889, 3.852, 9.135], [-1.926, 0.963, 9.135], [2.889, 5.777, 9.135], [-3.852, 6.74, 9.135], [-0.963, 7.703, 9.135], [0.0, 4.814, 9.135], [-1.926, 0.963, 7.166], [2.889, 5.777, 7.166], [-5.777, 2.889, 7.166], [-0.963, 7.703, 7.166], [0.0, 4.814, 7.166], [0.963, 1.926, 7.166], [-3.852, 6.74, 7.166], [-2.889, 3.852, 7.166], [1.926, 3.852, 7.0], [-4.814, 4.814, 7.0], [-1.926, 5.777, 7.0], [-0.963, 2.889, 7.0], [0.0, 0.0, 7.0], [-2.889, 8.666, 7.0], [-3.852, 1.926, 7.0], [0.963, 6.74, 7.0]]}, "structure_after_dft": {"cell_A": [[3.851, 7.703, 0.0], [-7.703, 3.851, 0.0], [0.0, 0.0, 32.898]], "symbols": ["Bi", "Cl", "Bi", "O", "O", "Cl", "Bi", "Cl", "Bi", "O", "O", "Cl", "Bi", "Cl", "Bi", "O", "O", "Cl", "Bi", "Cl", "Bi", "O", "O", "Cl", "Bi", "Cl", "Bi", "O", "O", "Cl", "Ti", "Ti", "Ti", "Ti", "Ti", "Ti", "Ti", "Ti", "N", "N", "N", "N", "N", "N", "N", "N", "Ti", "Ti", "Ti", "Ti", "Ti", "Ti", "Ti", "Ti", "N", "N", "N", "N", "N", "N", "N", "N", "Ti", "Ti", "Ti", "Ti", "Ti", "Ti", "Ti", "Ti", "N", "N", "N", "N", "N", "N", "N", "N", "Ti", "Ti", "Ti", "Ti", "Ti", "Ti", "Ti", "Ti", "N", "N", "N", "N", "N", "N", "N", "N", "Ti", "Ti", "Ti", "Ti", "Ti", "Ti", "Ti", "Ti", "N", "N", "N", "N", "N", "N", "N", "N", "Ti", "Ti", "Ti", "Ti", "Ti", "Ti", "Ti", "Ti", "N", "N", "N", "N", "N", "N", "N", "N"], "positions_A": [[-0.26, 10.533, 24.403], [1.655, 12.467, 25.777], [1.66, 12.451, 21.89], [-0.264, 12.448, 23.129], [1.659, 10.534, 23.123], [-0.243, 10.426, 20.388], [-0.261, 14.385, 24.398], [1.664, 16.304, 25.775], [1.674, 16.308, 21.894], [-0.256, 16.322, 23.125], [1.671, 14.382, 23.125], [-0.3, 14.381, 20.525], [3.589, 6.683, 24.403], [5.519, 8.612, 25.776], [5.509, 8.611, 21.892], [3.593, 8.619, 23.127], [5.522, 6.681, 23.116], [3.649, 6.8, 20.403], [3.589, 10.532, 24.405], [5.524, 12.459, 25.777], [5.515, 12.467, 21.896], [3.587, 12.456, 23.117], [5.5, 10.54, 23.128], [3.483, 10.561, 20.364], [3.591, 14.387, 24.402], [5.515, 16.306, 25.78], [5.518, 16.312, 21.87], [3.591, 16.304, 23.125], [5.526, 14.384, 23.128], [3.675, 14.355, 20.428], [0.937, 6.743, 17.465], [1.935, 3.853, 17.44], [-2.886, 8.66, 17.436], [-1.927, 5.775, 17.441], [-0.94, 2.884, 17.487], [-0.008, -0.027, 17.474], [-4.817, 4.822, 17.442], [-3.854, 1.95, 17.478], [0.982, 1.918, 17.567], [-5.786, 2.889, 17.557], [-2.883, 3.869, 17.57], [-1.93, 0.958, 17.594], [2.879, 5.756, 17.552], [-3.844, 6.742, 17.525], [-0.98, 7.714, 17.555], [0.003, 4.815, 17.56], [-1.926, 0.963, 15.441], [2.889, 5.777, 15.441], [-5.777, 2.889, 15.441], [-0.963, 7.703, 15.441], [0.0, 4.814, 15.441], [0.963, 1.926, 15.441], [-3.852, 6.74, 15.441], [-2.889, 3.852, 15.441], [1.926, 3.852, 15.486], [-4.814, 4.814, 15.486], [-1.926, 5.777, 15.486], [-0.963, 2.889, 15.486], [0.0, 0.0, 15.486], [-2.889, 8.666, 15.486], [-3.852, 1.926, 15.486], [0.963, 6.74, 15.486], [-0.963, 2.889, 13.386], [0.0, 0.0, 13.386], [-4.814, 4.814, 13.386], [-3.852, 1.926, 13.386], [0.963, 6.74, 13.386], [1.926, 3.852, 13.386], [-2.889, 8.666, 13.386], [-1.926, 5.777, 13.386], [2.889, 5.777, 13.352], [-3.852, 6.74, 13.352], [-0.963, 7.703, 13.352], [0.0, 4.814, 13.352], [0.963, 1.926, 13.352], [-5.777, 2.889, 13.352], [-2.889, 3.852, 13.352], [-1.926, 0.963, 13.352], [0.0, 4.814, 11.261], [0.963, 1.926, 11.261], [-3.852, 6.74, 11.261], [-2.889, 3.852, 11.261], [-1.926, 0.963, 11.261], [2.889, 5.777, 11.261], [-5.777, 2.889, 11.261], [-0.963, 7.703, 11.261], [0.0, 0.0, 11.299], [-2.889, 8.666, 11.299], [-3.852, 1.926, 11.299], [0.963, 6.74, 11.299], [1.926, 3.852, 11.299], [-4.814, 4.814, 11.299], [-1.926, 5.777, 11.299], [-0.963, 2.889, 11.299], [0.963, 6.74, 9.217], [1.926, 3.852, 9.217], [-2.889, 8.666, 9.217], [-1.926, 5.777, 9.217], [-0.963, 2.889, 9.217], [0.0, 0.0, 9.217], [-4.814, 4.814, 9.217], [-3.852, 1.926, 9.217], [0.963, 1.926, 9.17], [-5.777, 2.889, 9.17], [-2.889, 3.852, 9.17], [-1.926, 0.963, 9.17], [2.889, 5.777, 9.17], [-3.852, 6.74, 9.17], [-0.963, 7.703, 9.17], [0.0, 4.814, 9.17], [-1.926, 0.963, 7.214], [2.889, 5.777, 7.214], [-5.777, 2.889, 7.214], [-0.963, 7.703, 7.214], [0.0, 4.814, 7.214], [0.963, 1.926, 7.214], [-3.852, 6.74, 7.214], [-2.889, 3.852, 7.214], [1.926, 3.852, 7.056], [-4.814, 4.814, 7.056], [-1.926, 5.777, 7.056], [-0.963, 2.889, 7.056], [0.0, 0.0, 7.056], [-2.889, 8.666, 7.056], [-3.852, 1.926, 7.056], [0.963, 6.74, 7.056]]}}], "notes_on_the_results": {"notes": ["in the slab's own method the sheet's conduction edge lies at −0.49 eV from the Fermi level, so with 0.1 eV of smearing electrons enter that band and hold the Fermi level there; the electron barrier uses HSE06's edge with its spin–orbit shift, which lies at −0.21 eV from that one", "a negative electron barrier means that there is none, and its size is overstated, by up to 0.21 eV, since in the slab's own method, which has no spin–orbit coupling, that band begins to fill so much later"]}, "run_times": ["starting structure from the learned potential PET-MAD, 2 runs (110 to 126 atoms): 52 to 69 s each on 16 vCPUs (AMD EPYC).", "r²SCAN+rVV10 relaxation in our DFT code, 2 runs (110 to 126 atoms): 136 to 223 s each on 60 vCPUs (AMD EPYC).", "r²SCAN+rVV10 single point in our DFT code, 2 runs (110 to 126 atoms): 149 to 168 s each on 60 vCPUs (AMD EPYC).", "r²SCAN+rVV10 single points on the whole and its two parts in our DFT code, 2 runs (110 to 126 atoms): 143 to 149 s each on 60 vCPUs (AMD EPYC).", "HSE06 run on the free sheet of BiOCl for its spin–orbit shifts, without the coupling, started from r²SCAN, in our DFT code (6 atoms): 737 s on 16 vCPUs (Intel Xeon).", "HSE06 run on the free sheet of BiOCl for its spin–orbit shifts, with the coupling, started from r²SCAN, in our DFT code (6 atoms): 1,462 s on 16 vCPUs (Intel Xeon)."]}